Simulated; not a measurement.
{"series": "X–H + HF → X–F + H₂ (X is the site's own atom), at the dangling bond that H111 leaves in a stack of SiO₂ on Si(001) (model 3), and in stacks of the same bonding, by the channel's share of Ge", "what_changes": "the channel's share of Ge", "about": "These values are gathered from the members' own records, and the series may have further members that aren't given here. A pair of members is compared in the methods that have both. The methods disagree on it if two put it in opposite orders, each by more than any stated margin, and it's otherwise too close to tell if one is within that margin. Signs are counted likewise. A percentage is null where the mean size is within the margin. Agreement between methods doesn't show that they're right.", "quantities": [{"quantity": "the barrier from the start, in eV", "methods_and_checks": [{"for": ["0%: a dangling bond on Si, backed by two Si and one O, with Si"], "about": "Plane-wave PAW DFT, with waves that fade out about a cutoff of 510 eV and end at 561, the one k-point (¼, ¼, ¼) and 0.01 eV of Gaussian smearing. A learned potential proposed each route, and r²SCAN and HSE06 each relaxed its ends and its elastic band, unless a member's note says otherwise. The other hybrids are single points on HSE06's path, and the other functionals on r²SCAN's. Each member has its own lowest route, so the partner atoms can differ, as well as what the series changes. A route has a start and an end. Each is this route's own local minimum, with the reactants or the products side by side, and their lowest form can lie well under it. A site alone was relaxed once from the clean stack's structure, with no search for lower forms. Against 10 measured activation energies of H₂'s reaction with dangling bonds and of the H's loss, with zero-point terms, HSE06 was 0.35 eV off on average (16% of their size). That missed our marks, but beat predicting no change between like cases. The others' mean misses were: HISS 0.36 eV (17%), r²SCAN 0.39 eV (18%). At the Si and Ge of a channel, its barriers counted from H₂ in the gas were on average 0.33 eV too low (21%), and its energies to free an H atom 0.48 eV too high (18%). Some of the measured barriers count from H₂ dissolved in the oxide, which could move that first error by 0.1 eV (6%) either way. Those are all in Si, SiGe, SiC or SiO₂, and no other material's, passivant's or step's energy was checked. On SiO₂ on Si(001) (model 3): The disorder of so small a cell leaves a built-in field of about 0.5 V/nm in the film, in HSE06, which shifts its levels with depth."}, {"for": ["25%: a dangling bond on Si, backed by two Si and one O, with Si₀.₇₅Ge₀.₂₅"], "about": "Plane-wave PAW DFT, with waves that fade out about a cutoff of 510 eV and end at 561, the one k-point (¼, ¼, ¼) and 0.01 eV of Gaussian smearing. A learned potential proposed each route, and r²SCAN and HSE06 each relaxed its ends and its elastic band, unless a member's note says otherwise. The other hybrids are single points on HSE06's path, and the other functionals on r²SCAN's. Each member has its own lowest route, so the partner atoms can differ, as well as what the series changes. A route has a start and an end. Each is this route's own local minimum, with the reactants or the products side by side, and their lowest form can lie well under it. A site alone was relaxed once from the clean stack's structure, with no search for lower forms. Against 10 measured activation energies of H₂'s reaction with dangling bonds and of the H's loss, with zero-point terms, HSE06 was 0.35 eV off on average (16% of their size). That missed our marks, but beat predicting no change between like cases. The others' mean misses were: HISS 0.36 eV (17%), r²SCAN 0.39 eV (18%). At the Si and Ge of a channel, its barriers counted from H₂ in the gas were on average 0.33 eV too low (21%), and its energies to free an H atom 0.48 eV too high (18%). Some of the measured barriers count from H₂ dissolved in the oxide, which could move that first error by 0.1 eV (6%) either way. Those are all in Si, SiGe, SiC or SiO₂, and no other material's, passivant's or step's energy was checked. On SiO₂ on strained Si₀.₇₅Ge₀.₂₅(001): The disorder of so small a cell leaves a built-in field of about 0.5 V/nm in the film, in HSE06, which shifts its levels with depth. The alloy's order has two planes of pure Si and two of half Ge in turn, which a trend with depth will follow. The three planes beside interface 2 have no Ge."}, {"for": ["50%: a dangling bond on Si, backed by one Ge, one O and one Si, with Si₀.₅Ge₀.₅"], "about": "Plane-wave PAW DFT, with waves that fade out about a cutoff of 510 eV and end at 561, the one k-point (¼, ¼, ¼) and 0.01 eV of Gaussian smearing. A learned potential proposed each route, and r²SCAN and HSE06 each relaxed its ends and its elastic band, unless a member's note says otherwise. The other hybrids are single points on HSE06's path, and the other functionals on r²SCAN's. Each member has its own lowest route, so the partner atoms can differ, as well as what the series changes. A route has a start and an end. Each is this route's own local minimum, with the reactants or the products side by side, and their lowest form can lie well under it. A site alone was relaxed once from the clean stack's structure, with no search for lower forms. Against 10 measured activation energies of H₂'s reaction with dangling bonds and of the H's loss, with zero-point terms, HSE06 was 0.35 eV off on average (16% of their size). That missed our marks, but beat predicting no change between like cases. The others' mean misses were: HISS 0.36 eV (17%), r²SCAN 0.39 eV (18%). At the Si and Ge of a channel, its barriers counted from H₂ in the gas were on average 0.33 eV too low (21%), and its energies to free an H atom 0.48 eV too high (18%). Some of the measured barriers count from H₂ dissolved in the oxide, which could move that first error by 0.1 eV (6%) either way. Those are all in Si, SiGe, SiC or SiO₂, and no other material's, passivant's or step's energy was checked. On SiO₂ on strained Si₀.₅Ge₀.₅(001): The disorder of so small a cell leaves a built-in field of about 0.5 V/nm in the film, in HSE06, which shifts its levels with depth."}], "members": [{"member": "0%: a dangling bond on Si, backed by two Si and one O, with Si", "note": "In HSE06 and r²SCAN the program warned that an end may lie above its minimum, which would make the barrier from it too low. In r²SCAN the path dips at least 0.05 eV under its end on that side of the top, so the barrier from that dip is higher. In r²SCAN another route's end, with the products placed otherwise, lies 0.63 eV under this one's, so the barrier from there is that much higher.", "HSE06": 1.34, "HISS": 1.44, "r²SCAN": 1.22, "r²SCAN+rVV10": 1.22, "RPBE": 1.19}, {"member": "25%: a dangling bond on Si, backed by two Si and one O, with Si₀.₇₅Ge₀.₂₅", "note": "In HSE06 and r²SCAN the program warned that an end may lie above its minimum, which would make the barrier from it too low. In r²SCAN another route's end, with the products placed otherwise, lies 0.62 eV under this one's, so the barrier from there is that much higher.", "HSE06": 1.34, "HISS": 1.45, "r²SCAN": 1.23, "r²SCAN+rVV10": 1.23, "RPBE": 1.2}, {"member": "50%: a dangling bond on Si, backed by one Ge, one O and one Si, with Si₀.₅Ge₀.₅", "note": "In r²SCAN another route's end, with the products placed otherwise, lies 0.41 eV under this one's, so the barrier from there is that much higher.", "HSE06": 1.32, "HISS": 1.43, "r²SCAN": 1.2, "r²SCAN+rVV10": 1.19, "RPBE": 1.17}], "agreement": {"margin": 0.05, "all methods": {"on_each_member's_sign": {"agree": 3, "disagree": 0}, "on_each_pair's_order": {"agree": 0, "disagree": 0, "too_close_to_tell": 3}}, "HISS against HSE06": {"on_each_member's_sign": {"agree": 3, "disagree": 0}, "on_each_pair's_order": {"agree": 0, "disagree": 0, "too_close_to_tell": 3}, "mean_difference": 0.107, "mean_absolute_difference_as_percent_of_the_mean_size": 8.0, "mean_absolute_difference_in_changes_between_members_as_percent_of_their_mean_size": null}, "r²SCAN against HSE06": {"on_each_member's_sign": {"agree": 3, "disagree": 0}, "on_each_pair's_order": {"agree": 0, "disagree": 0, "too_close_to_tell": 3}, "mean_difference": -0.117, "mean_absolute_difference_as_percent_of_the_mean_size": 8.8, "mean_absolute_difference_in_changes_between_members_as_percent_of_their_mean_size": null}, "r²SCAN+rVV10 against HSE06": {"on_each_member's_sign": {"agree": 3, "disagree": 0}, "on_each_pair's_order": {"agree": 0, "disagree": 0, "too_close_to_tell": 3}, "mean_difference": -0.12, "mean_absolute_difference_as_percent_of_the_mean_size": 9.0, "mean_absolute_difference_in_changes_between_members_as_percent_of_their_mean_size": null}, "RPBE against HSE06": {"on_each_member's_sign": {"agree": 3, "disagree": 0}, "on_each_pair's_order": {"agree": 0, "disagree": 0, "too_close_to_tell": 3}, "mean_difference": -0.147, "mean_absolute_difference_as_percent_of_the_mean_size": 11.0, "mean_absolute_difference_in_changes_between_members_as_percent_of_their_mean_size": null}}}, {"quantity": "the reverse barrier, in eV", "methods_and_checks": [{"for": ["0%: a dangling bond on Si, backed by two Si and one O, with Si"], "about": "Plane-wave PAW DFT, with waves that fade out about a cutoff of 510 eV and end at 561, the one k-point (¼, ¼, ¼) and 0.01 eV of Gaussian smearing. A learned potential proposed each route, and r²SCAN and HSE06 each relaxed its ends and its elastic band, unless a member's note says otherwise. The other hybrids are single points on HSE06's path, and the other functionals on r²SCAN's. Each member has its own lowest route, so the partner atoms can differ, as well as what the series changes. A route has a start and an end. Each is this route's own local minimum, with the reactants or the products side by side, and their lowest form can lie well under it. A site alone was relaxed once from the clean stack's structure, with no search for lower forms. Against 10 measured activation energies of H₂'s reaction with dangling bonds and of the H's loss, with zero-point terms, HSE06 was 0.35 eV off on average (16% of their size). That missed our marks, but beat predicting no change between like cases. The others' mean misses were: HISS 0.36 eV (17%), r²SCAN 0.39 eV (18%). At the Si and Ge of a channel, its barriers counted from H₂ in the gas were on average 0.33 eV too low (21%), and its energies to free an H atom 0.48 eV too high (18%). Some of the measured barriers count from H₂ dissolved in the oxide, which could move that first error by 0.1 eV (6%) either way. Those are all in Si, SiGe, SiC or SiO₂, and no other material's, passivant's or step's energy was checked. On SiO₂ on Si(001) (model 3): The disorder of so small a cell leaves a built-in field of about 0.5 V/nm in the film, in HSE06, which shifts its levels with depth."}, {"for": ["25%: a dangling bond on Si, backed by two Si and one O, with Si₀.₇₅Ge₀.₂₅"], "about": "Plane-wave PAW DFT, with waves that fade out about a cutoff of 510 eV and end at 561, the one k-point (¼, ¼, ¼) and 0.01 eV of Gaussian smearing. A learned potential proposed each route, and r²SCAN and HSE06 each relaxed its ends and its elastic band, unless a member's note says otherwise. The other hybrids are single points on HSE06's path, and the other functionals on r²SCAN's. Each member has its own lowest route, so the partner atoms can differ, as well as what the series changes. A route has a start and an end. Each is this route's own local minimum, with the reactants or the products side by side, and their lowest form can lie well under it. A site alone was relaxed once from the clean stack's structure, with no search for lower forms. Against 10 measured activation energies of H₂'s reaction with dangling bonds and of the H's loss, with zero-point terms, HSE06 was 0.35 eV off on average (16% of their size). That missed our marks, but beat predicting no change between like cases. The others' mean misses were: HISS 0.36 eV (17%), r²SCAN 0.39 eV (18%). At the Si and Ge of a channel, its barriers counted from H₂ in the gas were on average 0.33 eV too low (21%), and its energies to free an H atom 0.48 eV too high (18%). Some of the measured barriers count from H₂ dissolved in the oxide, which could move that first error by 0.1 eV (6%) either way. Those are all in Si, SiGe, SiC or SiO₂, and no other material's, passivant's or step's energy was checked. On SiO₂ on strained Si₀.₇₅Ge₀.₂₅(001): The disorder of so small a cell leaves a built-in field of about 0.5 V/nm in the film, in HSE06, which shifts its levels with depth. The alloy's order has two planes of pure Si and two of half Ge in turn, which a trend with depth will follow. The three planes beside interface 2 have no Ge."}, {"for": ["50%: a dangling bond on Si, backed by one Ge, one O and one Si, with Si₀.₅Ge₀.₅"], "about": "Plane-wave PAW DFT, with waves that fade out about a cutoff of 510 eV and end at 561, the one k-point (¼, ¼, ¼) and 0.01 eV of Gaussian smearing. A learned potential proposed each route, and r²SCAN and HSE06 each relaxed its ends and its elastic band, unless a member's note says otherwise. The other hybrids are single points on HSE06's path, and the other functionals on r²SCAN's. Each member has its own lowest route, so the partner atoms can differ, as well as what the series changes. A route has a start and an end. Each is this route's own local minimum, with the reactants or the products side by side, and their lowest form can lie well under it. A site alone was relaxed once from the clean stack's structure, with no search for lower forms. Against 10 measured activation energies of H₂'s reaction with dangling bonds and of the H's loss, with zero-point terms, HSE06 was 0.35 eV off on average (16% of their size). That missed our marks, but beat predicting no change between like cases. The others' mean misses were: HISS 0.36 eV (17%), r²SCAN 0.39 eV (18%). At the Si and Ge of a channel, its barriers counted from H₂ in the gas were on average 0.33 eV too low (21%), and its energies to free an H atom 0.48 eV too high (18%). Some of the measured barriers count from H₂ dissolved in the oxide, which could move that first error by 0.1 eV (6%) either way. Those are all in Si, SiGe, SiC or SiO₂, and no other material's, passivant's or step's energy was checked. On SiO₂ on strained Si₀.₅Ge₀.₅(001): The disorder of so small a cell leaves a built-in field of about 0.5 V/nm in the film, in HSE06, which shifts its levels with depth."}], "members": [{"member": "0%: a dangling bond on Si, backed by two Si and one O, with Si", "note": "In HSE06 and r²SCAN the program warned that an end may lie above its minimum, which would make the barrier from it too low. In r²SCAN the path dips at least 0.05 eV under its end on that side of the top, so the barrier from that dip is higher. In r²SCAN another route's end, with the products placed otherwise, lies 0.63 eV under this one's, so the barrier from there is that much higher.", "HSE06": 1.49, "HISS": 1.66, "r²SCAN": 1.47, "r²SCAN+rVV10": 1.45, "RPBE": 1.28}, {"member": "25%: a dangling bond on Si, backed by two Si and one O, with Si₀.₇₅Ge₀.₂₅", "note": "In HSE06 and r²SCAN the program warned that an end may lie above its minimum, which would make the barrier from it too low. In r²SCAN another route's end, with the products placed otherwise, lies 0.62 eV under this one's, so the barrier from there is that much higher.", "HSE06": 1.5, "HISS": 1.67, "r²SCAN": 1.48, "r²SCAN+rVV10": 1.47, "RPBE": 1.29}, {"member": "50%: a dangling bond on Si, backed by one Ge, one O and one Si, with Si₀.₅Ge₀.₅", "note": "In r²SCAN another route's end, with the products placed otherwise, lies 0.41 eV under this one's, so the barrier from there is that much higher.", "HSE06": 1.65, "HISS": 1.79, "r²SCAN": 1.64, "r²SCAN+rVV10": 1.64, "RPBE": 1.51}], "agreement": {"margin": 0.05, "all methods": {"on_each_member's_sign": {"agree": 3, "disagree": 0}, "on_each_pair's_order": {"agree": 2, "disagree": 0, "too_close_to_tell": 1}}, "HISS against HSE06": {"on_each_member's_sign": {"agree": 3, "disagree": 0}, "on_each_pair's_order": {"agree": 2, "disagree": 0, "too_close_to_tell": 1}, "mean_difference": 0.16, "mean_absolute_difference_as_percent_of_the_mean_size": 10.3, "mean_absolute_difference_in_changes_between_members_as_percent_of_their_mean_size": 18.7}, "r²SCAN against HSE06": {"on_each_member's_sign": {"agree": 3, "disagree": 0}, "on_each_pair's_order": {"agree": 2, "disagree": 0, "too_close_to_tell": 1}, "mean_difference": -0.0167, "mean_absolute_difference_as_percent_of_the_mean_size": 1.1, "mean_absolute_difference_in_changes_between_members_as_percent_of_their_mean_size": 6.3}, "r²SCAN+rVV10 against HSE06": {"on_each_member's_sign": {"agree": 3, "disagree": 0}, "on_each_pair's_order": {"agree": 2, "disagree": 0, "too_close_to_tell": 1}, "mean_difference": -0.0267, "mean_absolute_difference_as_percent_of_the_mean_size": 1.7, "mean_absolute_difference_in_changes_between_members_as_percent_of_their_mean_size": 18.8}, "RPBE against HSE06": {"on_each_member's_sign": {"agree": 3, "disagree": 0}, "on_each_pair's_order": {"agree": 2, "disagree": 0, "too_close_to_tell": 1}, "mean_difference": -0.187, "mean_absolute_difference_as_percent_of_the_mean_size": 12.1, "mean_absolute_difference_in_changes_between_members_as_percent_of_their_mean_size": 43.8}}}, {"quantity": "the reaction energy, in eV", "methods_and_checks": [{"for": ["0%: a dangling bond on Si, backed by two Si and one O, with Si"], "about": "Plane-wave PAW DFT, with waves that fade out about a cutoff of 510 eV and end at 561, the one k-point (¼, ¼, ¼) and 0.01 eV of Gaussian smearing. A learned potential proposed each route, and r²SCAN and HSE06 each relaxed its ends and its elastic band, unless a member's note says otherwise. The other hybrids are single points on HSE06's path, and the other functionals on r²SCAN's. Each member has its own lowest route, so the partner atoms can differ, as well as what the series changes. A route has a start and an end. Each is this route's own local minimum, with the reactants or the products side by side, and their lowest form can lie well under it. A site alone was relaxed once from the clean stack's structure, with no search for lower forms. Against 10 measured activation energies of H₂'s reaction with dangling bonds and of the H's loss, with zero-point terms, HSE06 was 0.35 eV off on average (16% of their size). That missed our marks, but beat predicting no change between like cases. The others' mean misses were: HISS 0.36 eV (17%), r²SCAN 0.39 eV (18%). At the Si and Ge of a channel, its barriers counted from H₂ in the gas were on average 0.33 eV too low (21%), and its energies to free an H atom 0.48 eV too high (18%). Some of the measured barriers count from H₂ dissolved in the oxide, which could move that first error by 0.1 eV (6%) either way. Those are all in Si, SiGe, SiC or SiO₂, and no other material's, passivant's or step's energy was checked. On SiO₂ on Si(001) (model 3): The disorder of so small a cell leaves a built-in field of about 0.5 V/nm in the film, in HSE06, which shifts its levels with depth."}, {"for": ["25%: a dangling bond on Si, backed by two Si and one O, with Si₀.₇₅Ge₀.₂₅"], "about": "Plane-wave PAW DFT, with waves that fade out about a cutoff of 510 eV and end at 561, the one k-point (¼, ¼, ¼) and 0.01 eV of Gaussian smearing. A learned potential proposed each route, and r²SCAN and HSE06 each relaxed its ends and its elastic band, unless a member's note says otherwise. The other hybrids are single points on HSE06's path, and the other functionals on r²SCAN's. Each member has its own lowest route, so the partner atoms can differ, as well as what the series changes. A route has a start and an end. Each is this route's own local minimum, with the reactants or the products side by side, and their lowest form can lie well under it. A site alone was relaxed once from the clean stack's structure, with no search for lower forms. Against 10 measured activation energies of H₂'s reaction with dangling bonds and of the H's loss, with zero-point terms, HSE06 was 0.35 eV off on average (16% of their size). That missed our marks, but beat predicting no change between like cases. The others' mean misses were: HISS 0.36 eV (17%), r²SCAN 0.39 eV (18%). At the Si and Ge of a channel, its barriers counted from H₂ in the gas were on average 0.33 eV too low (21%), and its energies to free an H atom 0.48 eV too high (18%). Some of the measured barriers count from H₂ dissolved in the oxide, which could move that first error by 0.1 eV (6%) either way. Those are all in Si, SiGe, SiC or SiO₂, and no other material's, passivant's or step's energy was checked. On SiO₂ on strained Si₀.₇₅Ge₀.₂₅(001): The disorder of so small a cell leaves a built-in field of about 0.5 V/nm in the film, in HSE06, which shifts its levels with depth. The alloy's order has two planes of pure Si and two of half Ge in turn, which a trend with depth will follow. The three planes beside interface 2 have no Ge."}, {"for": ["50%: a dangling bond on Si, backed by one Ge, one O and one Si, with Si₀.₅Ge₀.₅"], "about": "Plane-wave PAW DFT, with waves that fade out about a cutoff of 510 eV and end at 561, the one k-point (¼, ¼, ¼) and 0.01 eV of Gaussian smearing. A learned potential proposed each route, and r²SCAN and HSE06 each relaxed its ends and its elastic band, unless a member's note says otherwise. The other hybrids are single points on HSE06's path, and the other functionals on r²SCAN's. Each member has its own lowest route, so the partner atoms can differ, as well as what the series changes. A route has a start and an end. Each is this route's own local minimum, with the reactants or the products side by side, and their lowest form can lie well under it. A site alone was relaxed once from the clean stack's structure, with no search for lower forms. Against 10 measured activation energies of H₂'s reaction with dangling bonds and of the H's loss, with zero-point terms, HSE06 was 0.35 eV off on average (16% of their size). That missed our marks, but beat predicting no change between like cases. The others' mean misses were: HISS 0.36 eV (17%), r²SCAN 0.39 eV (18%). At the Si and Ge of a channel, its barriers counted from H₂ in the gas were on average 0.33 eV too low (21%), and its energies to free an H atom 0.48 eV too high (18%). Some of the measured barriers count from H₂ dissolved in the oxide, which could move that first error by 0.1 eV (6%) either way. Those are all in Si, SiGe, SiC or SiO₂, and no other material's, passivant's or step's energy was checked. On SiO₂ on strained Si₀.₅Ge₀.₅(001): The disorder of so small a cell leaves a built-in field of about 0.5 V/nm in the film, in HSE06, which shifts its levels with depth."}], "members": [{"member": "0%: a dangling bond on Si, backed by two Si and one O, with Si", "note": "In HSE06 and r²SCAN the program warned that an end may lie above its minimum, which would make the barrier from it too low. In r²SCAN the path dips at least 0.05 eV under its end on that side of the top, so the barrier from that dip is higher. In r²SCAN another route's end, with the products placed otherwise, lies 0.63 eV under this one's, so the barrier from there is that much higher.", "HSE06": -0.15, "HISS": -0.22, "r²SCAN": -0.24, "r²SCAN+rVV10": -0.24, "RPBE": -0.09}, {"member": "25%: a dangling bond on Si, backed by two Si and one O, with Si₀.₇₅Ge₀.₂₅", "note": "In HSE06 and r²SCAN the program warned that an end may lie above its minimum, which would make the barrier from it too low. In r²SCAN another route's end, with the products placed otherwise, lies 0.62 eV under this one's, so the barrier from there is that much higher.", "HSE06": -0.16, "HISS": -0.22, "r²SCAN": -0.25, "r²SCAN+rVV10": -0.24, "RPBE": -0.08}, {"member": "50%: a dangling bond on Si, backed by one Ge, one O and one Si, with Si₀.₅Ge₀.₅", "note": "In r²SCAN another route's end, with the products placed otherwise, lies 0.41 eV under this one's, so the barrier from there is that much higher.", "HSE06": -0.33, "HISS": -0.37, "r²SCAN": -0.44, "r²SCAN+rVV10": -0.44, "RPBE": -0.33}], "agreement": {"margin": 0.05, "all methods": {"on_each_member's_sign": {"agree": 3, "disagree": 0}, "on_each_pair's_order": {"agree": 2, "disagree": 0, "too_close_to_tell": 1}}, "HISS against HSE06": {"on_each_member's_sign": {"agree": 3, "disagree": 0}, "on_each_pair's_order": {"agree": 2, "disagree": 0, "too_close_to_tell": 1}, "mean_difference": -0.0567, "mean_absolute_difference_as_percent_of_the_mean_size": 26.6, "mean_absolute_difference_in_changes_between_members_as_percent_of_their_mean_size": 16.7}, "r²SCAN against HSE06": {"on_each_member's_sign": {"agree": 3, "disagree": 0}, "on_each_pair's_order": {"agree": 2, "disagree": 0, "too_close_to_tell": 1}, "mean_difference": -0.0967, "mean_absolute_difference_as_percent_of_the_mean_size": 45.3, "mean_absolute_difference_in_changes_between_members_as_percent_of_their_mean_size": 11.1}, "r²SCAN+rVV10 against HSE06": {"on_each_member's_sign": {"agree": 3, "disagree": 0}, "on_each_pair's_order": {"agree": 2, "disagree": 0, "too_close_to_tell": 1}, "mean_difference": -0.0933, "mean_absolute_difference_as_percent_of_the_mean_size": 43.7, "mean_absolute_difference_in_changes_between_members_as_percent_of_their_mean_size": 16.7}, "RPBE against HSE06": {"on_each_member's_sign": {"agree": 3, "disagree": 0}, "on_each_pair's_order": {"agree": 2, "disagree": 0, "too_close_to_tell": 1}, "mean_difference": 0.0467, "mean_absolute_difference_as_percent_of_the_mean_size": 21.9, "mean_absolute_difference_in_changes_between_members_as_percent_of_their_mean_size": 44.4}}}, {"quantity": "the top's height over the separated reactants, with the site neutral, any molecule in the gas and any carrier at the band edge of the material that each member names, in eV", "methods_and_checks": [{"for": ["0%: a dangling bond on Si, backed by two Si and one O, with Si"], "about": "Plane-wave PAW DFT, with waves that fade out about a cutoff of 510 eV and end at 561, the one k-point (¼, ¼, ¼) and 0.01 eV of Gaussian smearing. A learned potential proposed each route, and r²SCAN and HSE06 each relaxed its ends and its elastic band, unless a member's note says otherwise. The other hybrids are single points on HSE06's path, and the other functionals on r²SCAN's. Each member has its own lowest route, so the partner atoms can differ, as well as what the series changes. A route has a start and an end. Each is this route's own local minimum, with the reactants or the products side by side, and their lowest form can lie well under it. A site alone was relaxed once from the clean stack's structure, with no search for lower forms. Against 10 measured activation energies of H₂'s reaction with dangling bonds and of the H's loss, with zero-point terms, HSE06 was 0.35 eV off on average (16% of their size). That missed our marks, but beat predicting no change between like cases. The others' mean misses were: HISS 0.36 eV (17%), r²SCAN 0.39 eV (18%). At the Si and Ge of a channel, its barriers counted from H₂ in the gas were on average 0.33 eV too low (21%), and its energies to free an H atom 0.48 eV too high (18%). Some of the measured barriers count from H₂ dissolved in the oxide, which could move that first error by 0.1 eV (6%) either way. Those are all in Si, SiGe, SiC or SiO₂, and no other material's, passivant's or step's energy was checked. On SiO₂ on Si(001) (model 3): The disorder of so small a cell leaves a built-in field of about 0.5 V/nm in the film, in HSE06, which shifts its levels with depth."}, {"for": ["25%: a dangling bond on Si, backed by two Si and one O, with Si₀.₇₅Ge₀.₂₅"], "about": "Plane-wave PAW DFT, with waves that fade out about a cutoff of 510 eV and end at 561, the one k-point (¼, ¼, ¼) and 0.01 eV of Gaussian smearing. A learned potential proposed each route, and r²SCAN and HSE06 each relaxed its ends and its elastic band, unless a member's note says otherwise. The other hybrids are single points on HSE06's path, and the other functionals on r²SCAN's. Each member has its own lowest route, so the partner atoms can differ, as well as what the series changes. A route has a start and an end. Each is this route's own local minimum, with the reactants or the products side by side, and their lowest form can lie well under it. A site alone was relaxed once from the clean stack's structure, with no search for lower forms. Against 10 measured activation energies of H₂'s reaction with dangling bonds and of the H's loss, with zero-point terms, HSE06 was 0.35 eV off on average (16% of their size). That missed our marks, but beat predicting no change between like cases. The others' mean misses were: HISS 0.36 eV (17%), r²SCAN 0.39 eV (18%). At the Si and Ge of a channel, its barriers counted from H₂ in the gas were on average 0.33 eV too low (21%), and its energies to free an H atom 0.48 eV too high (18%). Some of the measured barriers count from H₂ dissolved in the oxide, which could move that first error by 0.1 eV (6%) either way. Those are all in Si, SiGe, SiC or SiO₂, and no other material's, passivant's or step's energy was checked. On SiO₂ on strained Si₀.₇₅Ge₀.₂₅(001): The disorder of so small a cell leaves a built-in field of about 0.5 V/nm in the film, in HSE06, which shifts its levels with depth. The alloy's order has two planes of pure Si and two of half Ge in turn, which a trend with depth will follow. The three planes beside interface 2 have no Ge."}, {"for": ["50%: a dangling bond on Si, backed by one Ge, one O and one Si, with Si₀.₅Ge₀.₅"], "about": "Plane-wave PAW DFT, with waves that fade out about a cutoff of 510 eV and end at 561, the one k-point (¼, ¼, ¼) and 0.01 eV of Gaussian smearing. A learned potential proposed each route, and r²SCAN and HSE06 each relaxed its ends and its elastic band, unless a member's note says otherwise. The other hybrids are single points on HSE06's path, and the other functionals on r²SCAN's. Each member has its own lowest route, so the partner atoms can differ, as well as what the series changes. A route has a start and an end. Each is this route's own local minimum, with the reactants or the products side by side, and their lowest form can lie well under it. A site alone was relaxed once from the clean stack's structure, with no search for lower forms. Against 10 measured activation energies of H₂'s reaction with dangling bonds and of the H's loss, with zero-point terms, HSE06 was 0.35 eV off on average (16% of their size). That missed our marks, but beat predicting no change between like cases. The others' mean misses were: HISS 0.36 eV (17%), r²SCAN 0.39 eV (18%). At the Si and Ge of a channel, its barriers counted from H₂ in the gas were on average 0.33 eV too low (21%), and its energies to free an H atom 0.48 eV too high (18%). Some of the measured barriers count from H₂ dissolved in the oxide, which could move that first error by 0.1 eV (6%) either way. Those are all in Si, SiGe, SiC or SiO₂, and no other material's, passivant's or step's energy was checked. On SiO₂ on strained Si₀.₅Ge₀.₅(001): The disorder of so small a cell leaves a built-in field of about 0.5 V/nm in the film, in HSE06, which shifts its levels with depth."}], "members": [{"member": "0%: a dangling bond on Si, backed by two Si and one O, with Si", "note": "In HSE06 and r²SCAN the program warned that an end may lie above its minimum, which would make the barrier from it too low. In r²SCAN the path dips at least 0.05 eV under its end on that side of the top, so the barrier from that dip is higher. In r²SCAN another route's end, with the products placed otherwise, lies 0.63 eV under this one's, so the barrier from there is that much higher.", "HSE06": 1.57, "HISS": 1.65, "r²SCAN": 1.22, "r²SCAN+rVV10": 1.05, "RPBE": 1.77}, {"member": "25%: a dangling bond on Si, backed by two Si and one O, with Si₀.₇₅Ge₀.₂₅", "note": "In HSE06 and r²SCAN the program warned that an end may lie above its minimum, which would make the barrier from it too low. In r²SCAN another route's end, with the products placed otherwise, lies 0.62 eV under this one's, so the barrier from there is that much higher.", "HSE06": 1.58, "HISS": 1.66, "r²SCAN": 1.23, "r²SCAN+rVV10": 1.06, "RPBE": 1.77}, {"member": "50%: a dangling bond on Si, backed by one Ge, one O and one Si, with Si₀.₅Ge₀.₅", "note": "In r²SCAN another route's end, with the products placed otherwise, lies 0.41 eV under this one's, so the barrier from there is that much higher.", "HSE06": 1.54, "HISS": 1.62, "r²SCAN": 1.19, "r²SCAN+rVV10": 1.02, "RPBE": 1.73}], "agreement": {"margin": 0.05, "all methods": {"on_each_member's_sign": {"agree": 3, "disagree": 0}, "on_each_pair's_order": {"agree": 0, "disagree": 0, "too_close_to_tell": 3}}, "HISS against HSE06": {"on_each_member's_sign": {"agree": 3, "disagree": 0}, "on_each_pair's_order": {"agree": 0, "disagree": 0, "too_close_to_tell": 3}, "mean_difference": 0.08, "mean_absolute_difference_as_percent_of_the_mean_size": 5.1, "mean_absolute_difference_in_changes_between_members_as_percent_of_their_mean_size": null}, "r²SCAN against HSE06": {"on_each_member's_sign": {"agree": 3, "disagree": 0}, "on_each_pair's_order": {"agree": 0, "disagree": 0, "too_close_to_tell": 3}, "mean_difference": -0.35, "mean_absolute_difference_as_percent_of_the_mean_size": 22.4, "mean_absolute_difference_in_changes_between_members_as_percent_of_their_mean_size": null}, "r²SCAN+rVV10 against HSE06": {"on_each_member's_sign": {"agree": 3, "disagree": 0}, "on_each_pair's_order": {"agree": 0, "disagree": 0, "too_close_to_tell": 3}, "mean_difference": -0.52, "mean_absolute_difference_as_percent_of_the_mean_size": 33.3, "mean_absolute_difference_in_changes_between_members_as_percent_of_their_mean_size": null}, "RPBE against HSE06": {"on_each_member's_sign": {"agree": 3, "disagree": 0}, "on_each_pair's_order": {"agree": 0, "disagree": 0, "too_close_to_tell": 3}, "mean_difference": 0.193, "mean_absolute_difference_as_percent_of_the_mean_size": 12.4, "mean_absolute_difference_in_changes_between_members_as_percent_of_their_mean_size": null}}}, {"quantity": "the reaction energy between the separated reactants and products, in eV", "methods_and_checks": [{"for": ["0%: a dangling bond on Si, backed by two Si and one O, with Si"], "about": "Plane-wave PAW DFT, with waves that fade out about a cutoff of 510 eV and end at 561, the one k-point (¼, ¼, ¼) and 0.01 eV of Gaussian smearing. A learned potential proposed each route, and r²SCAN and HSE06 each relaxed its ends and its elastic band, unless a member's note says otherwise. The other hybrids are single points on HSE06's path, and the other functionals on r²SCAN's. Each member has its own lowest route, so the partner atoms can differ, as well as what the series changes. A route has a start and an end. Each is this route's own local minimum, with the reactants or the products side by side, and their lowest form can lie well under it. A site alone was relaxed once from the clean stack's structure, with no search for lower forms. Against 10 measured activation energies of H₂'s reaction with dangling bonds and of the H's loss, with zero-point terms, HSE06 was 0.35 eV off on average (16% of their size). That missed our marks, but beat predicting no change between like cases. The others' mean misses were: HISS 0.36 eV (17%), r²SCAN 0.39 eV (18%). At the Si and Ge of a channel, its barriers counted from H₂ in the gas were on average 0.33 eV too low (21%), and its energies to free an H atom 0.48 eV too high (18%). Some of the measured barriers count from H₂ dissolved in the oxide, which could move that first error by 0.1 eV (6%) either way. Those are all in Si, SiGe, SiC or SiO₂, and no other material's, passivant's or step's energy was checked. On SiO₂ on Si(001) (model 3): The disorder of so small a cell leaves a built-in field of about 0.5 V/nm in the film, in HSE06, which shifts its levels with depth."}, {"for": ["25%: a dangling bond on Si, backed by two Si and one O, with Si₀.₇₅Ge₀.₂₅"], "about": "Plane-wave PAW DFT, with waves that fade out about a cutoff of 510 eV and end at 561, the one k-point (¼, ¼, ¼) and 0.01 eV of Gaussian smearing. A learned potential proposed each route, and r²SCAN and HSE06 each relaxed its ends and its elastic band, unless a member's note says otherwise. The other hybrids are single points on HSE06's path, and the other functionals on r²SCAN's. Each member has its own lowest route, so the partner atoms can differ, as well as what the series changes. A route has a start and an end. Each is this route's own local minimum, with the reactants or the products side by side, and their lowest form can lie well under it. A site alone was relaxed once from the clean stack's structure, with no search for lower forms. Against 10 measured activation energies of H₂'s reaction with dangling bonds and of the H's loss, with zero-point terms, HSE06 was 0.35 eV off on average (16% of their size). That missed our marks, but beat predicting no change between like cases. The others' mean misses were: HISS 0.36 eV (17%), r²SCAN 0.39 eV (18%). At the Si and Ge of a channel, its barriers counted from H₂ in the gas were on average 0.33 eV too low (21%), and its energies to free an H atom 0.48 eV too high (18%). Some of the measured barriers count from H₂ dissolved in the oxide, which could move that first error by 0.1 eV (6%) either way. Those are all in Si, SiGe, SiC or SiO₂, and no other material's, passivant's or step's energy was checked. On SiO₂ on strained Si₀.₇₅Ge₀.₂₅(001): The disorder of so small a cell leaves a built-in field of about 0.5 V/nm in the film, in HSE06, which shifts its levels with depth. The alloy's order has two planes of pure Si and two of half Ge in turn, which a trend with depth will follow. The three planes beside interface 2 have no Ge."}, {"for": ["50%: a dangling bond on Si, backed by one Ge, one O and one Si, with Si₀.₅Ge₀.₅"], "about": "Plane-wave PAW DFT, with waves that fade out about a cutoff of 510 eV and end at 561, the one k-point (¼, ¼, ¼) and 0.01 eV of Gaussian smearing. A learned potential proposed each route, and r²SCAN and HSE06 each relaxed its ends and its elastic band, unless a member's note says otherwise. The other hybrids are single points on HSE06's path, and the other functionals on r²SCAN's. Each member has its own lowest route, so the partner atoms can differ, as well as what the series changes. A route has a start and an end. Each is this route's own local minimum, with the reactants or the products side by side, and their lowest form can lie well under it. A site alone was relaxed once from the clean stack's structure, with no search for lower forms. Against 10 measured activation energies of H₂'s reaction with dangling bonds and of the H's loss, with zero-point terms, HSE06 was 0.35 eV off on average (16% of their size). That missed our marks, but beat predicting no change between like cases. The others' mean misses were: HISS 0.36 eV (17%), r²SCAN 0.39 eV (18%). At the Si and Ge of a channel, its barriers counted from H₂ in the gas were on average 0.33 eV too low (21%), and its energies to free an H atom 0.48 eV too high (18%). Some of the measured barriers count from H₂ dissolved in the oxide, which could move that first error by 0.1 eV (6%) either way. Those are all in Si, SiGe, SiC or SiO₂, and no other material's, passivant's or step's energy was checked. On SiO₂ on strained Si₀.₅Ge₀.₅(001): The disorder of so small a cell leaves a built-in field of about 0.5 V/nm in the film, in HSE06, which shifts its levels with depth."}], "members": [{"member": "0%: a dangling bond on Si, backed by two Si and one O, with Si", "note": "In HSE06 and r²SCAN the program warned that an end may lie above its minimum, which would make the barrier from it too low. In r²SCAN the path dips at least 0.05 eV under its end on that side of the top, so the barrier from that dip is higher. In r²SCAN another route's end, with the products placed otherwise, lies 0.63 eV under this one's, so the barrier from there is that much higher.", "HSE06": -0.89, "HISS": -0.92, "r²SCAN": -1.14, "r²SCAN+rVV10": -1.2, "RPBE": -0.8}, {"member": "25%: a dangling bond on Si, backed by two Si and one O, with Si₀.₇₅Ge₀.₂₅", "note": "In HSE06 and r²SCAN the program warned that an end may lie above its minimum, which would make the barrier from it too low. In r²SCAN another route's end, with the products placed otherwise, lies 0.62 eV under this one's, so the barrier from there is that much higher.", "HSE06": -0.88, "HISS": -0.91, "r²SCAN": -1.13, "r²SCAN+rVV10": -1.2, "RPBE": -0.8}, {"member": "50%: a dangling bond on Si, backed by one Ge, one O and one Si, with Si₀.₅Ge₀.₅", "note": "In r²SCAN another route's end, with the products placed otherwise, lies 0.41 eV under this one's, so the barrier from there is that much higher.", "HSE06": -0.86, "HISS": -0.89, "r²SCAN": -1.12, "r²SCAN+rVV10": -1.18, "RPBE": -0.78}], "agreement": {"margin": 0.05, "all methods": {"on_each_member's_sign": {"agree": 3, "disagree": 0}, "on_each_pair's_order": {"agree": 0, "disagree": 0, "too_close_to_tell": 3}}, "HISS against HSE06": {"on_each_member's_sign": {"agree": 3, "disagree": 0}, "on_each_pair's_order": {"agree": 0, "disagree": 0, "too_close_to_tell": 3}, "mean_difference": -0.03, "mean_absolute_difference_as_percent_of_the_mean_size": 3.4, "mean_absolute_difference_in_changes_between_members_as_percent_of_their_mean_size": null}, "r²SCAN against HSE06": {"on_each_member's_sign": {"agree": 3, "disagree": 0}, "on_each_pair's_order": {"agree": 0, "disagree": 0, "too_close_to_tell": 3}, "mean_difference": -0.253, "mean_absolute_difference_as_percent_of_the_mean_size": 28.9, "mean_absolute_difference_in_changes_between_members_as_percent_of_their_mean_size": null}, "r²SCAN+rVV10 against HSE06": {"on_each_member's_sign": {"agree": 3, "disagree": 0}, "on_each_pair's_order": {"agree": 0, "disagree": 0, "too_close_to_tell": 3}, "mean_difference": -0.317, "mean_absolute_difference_as_percent_of_the_mean_size": 36.1, "mean_absolute_difference_in_changes_between_members_as_percent_of_their_mean_size": null}, "RPBE against HSE06": {"on_each_member's_sign": {"agree": 3, "disagree": 0}, "on_each_pair's_order": {"agree": 0, "disagree": 0, "too_close_to_tell": 3}, "mean_difference": 0.0833, "mean_absolute_difference_as_percent_of_the_mean_size": 9.5, "mean_absolute_difference_in_changes_between_members_as_percent_of_their_mean_size": null}}}]}